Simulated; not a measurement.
{"formula": "C6H11N3", "space_group": "C2/c", "property": "point defect", "of": {"defect": "N vacancy", "site": ["N", "8f", 0.2185, 0.0318, 0.0621]}, "method": {"name": "r²SCAN+rVV10 supercell at one k-point, searched from several starting structures in PBEsol, corrected for its size, and set against HSE06's band edges", "program": "VASP 6.6.1, with our DFT code for the band edges and the permittivity, and pydefect 0.10.1 for the correction", "known_error": "Seven anion vacancies' levels were 0.6 eV from measured ones on average; formation energies were 0.5 eV off for Schottky and Frenkel pairs, nearly all in halides, and a like calculation of neutral oxygen vacancies was 0.8 eV off."}, "notes": ["The remaining notes are on the crystal's structure and ground state.", "In a crystal of molecules, the gap in r²SCAN+rVV10 was typically 35 to 45% narrower than by G₀W₀ in our tests."], "caution": "Some of these results are doubtful; see the notes after them.", "structure": {"cell": {"a": 18.629, "b": 7.373, "c": 9.602, "beta": 101.21}, "sites": [["C", "8f", 0.049, 0.2235, 0.0972], ["C", "8f", 0.0766, 0.3555, -0.0039], ["C", "8f", 0.1001, 0.0807, 0.6864], ["C", "8f", 0.1586, 0.1373, 0.0509], ["C", "8f", 0.1558, 0.2173, 0.6544], ["C", "8f", 0.2286, 0.1232, 0.6586], ["H", "8f", 0.0089, 0.1883, 0.4318], ["H", "8f", 0.0447, 0.3409, 0.8872], ["H", "8f", 0.0459, 0.1421, 0.6764], ["H", "8f", 0.0605, 0.2759, 0.207], ["H", "8f", 0.072, 0.4965, 0.0274], ["H", "8f", 0.1162, 0.0299, 0.7958], ["H", "8f", 0.137, 0.2745, 0.5484], ["H", "8f", 0.1619, 0.3268, 0.7321], ["H", "8f", 0.2321, 0.2841, 0.3751], ["H", "8f", 0.2481, 0.4186, 0.2321], ["H", "8f", 0.2653, 0.0922, 0.0396], ["N", "8f", 0.0951, 0.067, 0.0851], ["N", "8f", 0.1529, 0.3031, 0.002], ["N", "8f", 0.2185, 0.0318, 0.0621]], "relaxed_in": "r²SCAN+rVV10", "starting_structure": "a measured one from the Crystallography Open Database"}, "values": {"host_band_gap_eV": 5.37, "stable_charges": [1, -1], "transition_levels": [{"charges": "+1/-1", "above_valence_band_eV": 3.06, "below_conduction_band_eV": 2.31}], "formation_energy_with_fermi_level_at_valence_band_top_eV": {"+1": -1.21, "0": 2.04, "-1": 4.91}, "formation_energy_with_fermi_level_in_mid_gap_eV": 1.48, "growth_for_these_energies": {"chemical_potentials_from_elements_at_0_K_eV": {"N": -0.49}, "in_equilibrium_with": ["the phases into which the crystal would decompose, in its place", "elemental C", "solid CH₄ from the Materials Project", "solid NH₃ from the Materials Project"]}, "capture_of_a_carrier": {"charge_before": -1, "captures": "hole", "zero_phonon_line_eV": 2.87, "relaxation_energy_eV": 1.27, "mean_phonon_energy_meV": null, "huang_rhys_factor": null, "classical_barrier_to_nonradiative_capture_eV": null, "emission_peak_if_radiative_eV": 1.6, "emission_width_at_300_K_eV": 0.84}}, "ground_state": {"method": "r²SCAN+rVV10", "program": "our DFT code", "energy_above_hull_meV_per_atom": 141, "magnetic_order": "none"}, "notes_on_the_results": {"notes": ["Charges from +3 to −1 were calculated, in a supercell of 160 atoms whose images lie 10.0 Å apart. There, at one mean-value k-point, away from Γ, VASP relaxed ten defect structures with PBEsol, and then, with r²SCAN+rVV10, the best at each charge that the defect held. A relaxation stops, often at its first step in the second functional, once it is predicted to gain under 4 meV more in the first or 8 meV in the second, and that gain is counted. One that runs out of steps may have up to 50 meV left. The size correction (after Kumagai and Oba) uses a static permittivity of 2.9 to 3.5 by axis. Of three sites it is on the one that is lowest at a charge of +1, by 0.77 and 1.40 eV in PBEsol. Its other charges were started only there, and on another site its levels may differ.", "Aligned by the mean electrostatic potential, HSE06's valence-band top lies 0.54 eV below r²SCAN+rVV10's, and its conduction-band bottom 0.44 eV above r²SCAN+rVV10's, whose gap is 4.39 eV with the supercell's settings. Unless it is said below, a deep level stays put while those edges move, so its depth changes by that edge's shift.", "The level (+1/−1) takes more than one electron at once (negative U), and there the charge 0 lies 0.19 eV higher.", "At a charge of +1, one H atom nearby moves 1.4 Å towards the site, and then has 1 C at 1.09 Å, while 3 other H atoms move 0.8 to 1.0 Å, and 4 atoms have between them formed 1 H–N bond of 1.01 Å and 1 C–C bond of 1.50 Å. At a charge of −1, one H atom nearby moves 1.2 Å, and then has 1 C at 1.09 Å, while one other H atom moves 0.6 Å away from the site.", "By these energies the crystal can't form from H₂ and N₂ at 1000 K and 1 bar (−0.71 eV for H and −1.03 eV for N), so, of the growths that its competing phases allow, the one that needs the least of those gases is taken, whether or not it is the best. These energies put the crystal 141 meV per atom above its competing phases of other formulas, so it is taken as level with them, which narrows the chemical potentials' range or fixes them.", "At a charge of −1 the defect can capture a hole from the valence-band top, which frees 2.87 eV. The atoms then rearrange, by 8.5 amu^½ Å in mass-weighted distance, and give 1.27 eV to phonons, so the emission peaks at 1.60 eV. Of that relaxation, 0.13 eV is the correction for the cell's size, mostly for the ions' polarisation beyond it. The motion and its forces are only those within the cell. An atom moves by 1.5 Å or more, so that distance is too long if a like site lies nearer. By the forces that set off that motion, the phonons' mean energy is 94 meV, and so the Huang–Rhys factor is 13. That makes the band 0.82 eV wide at half its height in the cold, and 0.84 eV at 300 K. The two states' parabolas cross 0.51 eV up, which is the classical barrier to capture without light. Any error in HSE06's gap passes into these energies. This capture is at the level (0/−1), 2.87 eV above the valence-band top and 2.50 eV below the conduction-band bottom. That isn't among the levels above, since the state at a charge of 0 misses being stable by 0.19 eV where it comes nearest. In that state, with one unpaired electron and 63% of the atoms' spin on one C, one H atom nearby moves 1.6 Å towards the site, and then has 1 C at 1.09 Å, while 3 other H atoms move 0.9 to 1.3 Å, and 4 atoms have between them formed 1 H–N bond of 1.02 Å and 1 C–C bond of 1.50 Å. One pair of parabolas doesn't describe so long a move, so the phonons' energy, the Huang–Rhys factor and the barrier can't be trusted. The hole is taken from its band's edge, though by this method it first traps itself in this crystal, by 0.62 eV, which would lower the zero-phonon line by as much. In our tests in GaN, this method's emission peaks were 0.15 to 0.9 eV too low.", "With the Fermi level less than 1.21 eV above the valence-band top, or less than 0.46 eV below the conduction-band bottom, its energy is below zero, so it would form until it had pushed the Fermi level back. No growth is in equilibrium with so unstable a crystal. Its own atoms' chemical potentials are on average 0.14 eV higher than those that are used, and one element's may be many times that, which would shift the formation energies, but not the levels.", "Only the nearest neighbours are listed, so longer bonds may be left out. HSE06 often makes so wide a gap too narrow, by a few tenths of an eV or, in the widest, by over 2 eV, so levels may lie further from one edge or both than is given, and one just inside the true gap may be missed. The edges' error also passes into the formation energies of charged states, and of those with a shallow or localised carrier.", "The remaining notes are on the crystal's structure and ground state.", "Its volume ends 6% smaller than in the measured structure from which it began. The calculation leaves out thermal and zero-point expansion."]}, "run_times": {"this_property": ["Our DFT code, r²SCAN single point, 2 runs (80 atoms): 8 s (15 k-points) and 40 s (72 k-points) on 16 vCPUs (Intel Xeon).", "Our DFT code, r²SCAN single point with band energies, 3 runs (80 atoms): from 11 s (15 k-points, bands at 16 k-points) to 25 s (15 k-points, bands at 51 k-points) on 16 vCPUs, summing to 54 s.", "Our DFT code, HSE06 single point with band energies (80 atoms, 9 k-points, bands at 2 k-points): 4.7 min on 16 vCPUs (Intel Xeon).", "Our DFT code, r²SCAN DFPT Γ-point phonons, permittivity and Born charges with their ground state (80 atoms, 15 k-points, further k-points of its own for the field's response): 3.6 min on 16 vCPUs (Intel Xeon).", "pydefect, finite-size charge corrections, 10 runs: 2 to 3 s each on 4 vCPUs, summing to 24 s.", "Its runs, timed or not, include those on the perfect crystal, and any on an element, but not those behind its hull of competing phases."]}}